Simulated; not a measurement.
{"formula": "WMo2Al", "space_group": "Ama2", "property": "surface energy and work function", "of": {"face": "(0 1 1)", "terminations": ["Mo2Al, with W at 1.24 Å beneath it as cut", "Mo, with WMoAl at 1.24 Å beneath it as cut"]}, "method": {"name": "r²SCAN on a slab", "program": "dft", "known_error": "In our r²SCAN tests, work functions were 0.2 eV too low on average and up to 0.7 (37 faces of 16 crystals), and five elements' mean surface energies within 21% of measurement; compounds' are untested."}, "notes": ["The surface stress is rough: in our test on one face of a metal, it went from 0.8 to 1.9 N/m with the mesh and the thickness.", "The cut breaks 24.5 Mo–Mo (3.03 to 3.05 Å), 20.4 Mo–Al (2.76 to 2.77 Å), 12.3 W–Mo (2.49 to 3.05 Å) and 4.1 W–Al (2.78 Å) bonds per nm², for the two new faces together.", "The slab's two sides differ, so its energy and stress are their means, and any pair of numbers is in the order of the terminations.", "The slab is bare and stoichiometric. A learned potential (PET-OMat) chose its cut and starting positions, from which r²SCAN relaxed it, with its middle held. A reconstruction may have been missed, and no other thickness was tried.", "The values leave out spin–orbit coupling."], "structure": {"cell": {"a": 4.931, "b": 7.024, "c": 7.024}, "sites": [["W", "4b", 0.25, 0.1237, 0], ["Mo", "4a", 0, 0, 0.3731], ["Mo", "4b", 0.25, 0.3746, 0.2506], ["Al", "4b", 0.25, 0.2483, 0.6247]], "relaxed_in": "r²SCAN", "starting_structure": "a calculated one from the Open Quantum Materials Database", "slab": {"atoms": 24, "thickness_A": 14.9, "surface_cell": {"a": 4.93, "b": 4.97, "gamma": 90.0}}}, "values": {"mean_surface_energy_J_per_m2": 2.98, "work_function_eV": [4.65, 4.13], "mean_tensile_surface_stress_averaged_over_directions_N_per_m": 2.6, "outer_atoms_move_out_from_slab_middle_A": [{"Al": 0.06, "Mo": -0.2}, {"Mo": -0.12}]}, "ground_state": {"method": "r²SCAN", "program": "dft", "energy_above_hull_meV_per_atom": 8, "magnetic_order": "none"}, "notes_on_the_results": {"notes": ["Another cut of this face gives 2.98 J/m², as the mean of its two sides."]}, "run_times": {"this_property": ["The learned potential PET-OMat, first guess at the structure, which DFT may not use (8 atoms): 9 s on 4 vCPUs (AMD EPYC).", "The learned potential PET-OMat, screening and relaxations of candidate slabs, 3 runs (at most 112 atoms): from 37 s (1 face) to 3.8 min (15 faces) on 16 vCPUs (AMD EPYC), summing to 5.5 min.", "r²SCAN relaxation in a fixed cell, 6 runs (cell with vacuum): from 45 s (24 atoms, 48 k-points, 8 steps) to 5.5 min (48 atoms, 36 k-points, 11 steps) on 16 vCPUs (Intel Xeon), summing to 14 min.", "r²SCAN single point, 11 runs: from 8 s (8 atoms, 1,694 k-points) to 3.8 min (48 atoms, 64 k-points, cell with vacuum) on 16 vCPUs, summing to 13 min.", "Together these used 8.7 vCPU-hours.", "These runs were for 6 cuts of its faces together."]}}